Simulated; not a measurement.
{"material": "P6₃/mmc Co(10-11) on Pbcn V₂C(010)", "family": "joints between two conductors", "design": {"substrate": "V2C", "film": "Co", "fit": 1}, "method": "One abrupt interface between two stoichiometric slabs in vacuum, at 0 K, with the film strained to the substrate. Indices are on the axes of each space group's standard setting. Each crystal was relaxed beforehand in r²SCAN+rVV10 in VASP. The learned potential PET-MAD ranked its faces and endings, and with D3 chose the arrangement, and but for magnetic metals and some other magnets set the film's thinning and inner displacements and each slab's far face, which DFT holds as they are. r²SCAN+rVV10 in our DFT code (PAW, 480 eV, dipole correction) relaxed up to 6 Å on each side of the interface, and the same atoms of each slab alone, for up to three pairs of endings. The values are those of the pair with the highest work of separation less the cost of its two cuts, which is the potential's less what the bare slabs gain in DFT.", "check_against_measurements": {"summary": "The works were compared with published values for 30 pairs. The 6 pairs of solid elements, whose values rest on estimated surface energies, were 0.27 J/m² off (root mean square), but the 24 of a metal on a carbide, nitride or boride, mostly measured as liquid drops and then raised by 28% (the median by which the solid metals' calculated surface energies exceed their liquids' measured surface tensions), were 1.3 J/m² too high on average, and their differences hardly beat predicting none (1.15 against 1.26 J/m²). The work functions of 41 faces, nearly all of elements, were 0.31 eV off, and 0.11 eV too low on average. Works between other compounds, and the distance, are unchecked. About a fifth of the library was added after this comparison: most of its magnets, ordered alloys and semimetals, every crystal of over 24 atoms, and those with Pr, Nd or a noble gas.", "properties": {"work of separation": {"bar": "missed, with an error in a change of 1.18 J/m², against a bar of 0.45 and 1.44 for predicting no change", "least_change_taken_as_resolved": "1.45 J/m²"}, "contact potential": {"bar": "missed, with an error in a change of 0.41 eV, against a bar of 0.30 and 0.82 for predicting no change", "least_change_taken_as_resolved": "0.45 eV"}}}, "warnings": ["Nothing tests how far the two crystals would react in time, or whether this interface could be grown. Other faces, endings or oxygen contents can give very different values."], "substrate": {"formula": "V2C", "space_group": "Pbcn", "lattice_lengths_A": [4.504, 5.737, 4.997], "face": "(010)", "cells_in_the_ending": 1, "outer_planes_before_relaxing": "V₂C, V₂C at 1.4 Å, V₂C at 2.9 Å", "on_the_relaxed_bare_face": "each element's outermost atom lies at a depth of 0.0 Å for C and 0.0 Å for V", "bare_work_function_eV": 3.65}, "film": {"formula": "Co", "space_group": "P6_3/mmc", "lattice_lengths_A": [2.466, 2.466, 4.003], "face": "(10-11)", "cells_in_the_ending": 1, "outer_planes_before_relaxing": "Co, Co at 0.3 Å, Co at 1.9 Å, Co at 2.2 Å", "note": "The lattice lengths are the unstrained crystal's, and the bare levels the strained film's.", "bare_work_function_eV": 4.78}, "fit": "4 cells of Co(10-11) on 2 of V₂C(010), with [1-210] along [001], in 45.0 Å² and 116 atoms; the film is strained by +1.3% and −0.7% in the plane and −0.3% along its normal", "values": {"work_of_separation_J_per_m2": 4.57, "shortest_distance_across_A": 1.9, "contact_potential_eV": 1.13}, "standard_errors": {"work_of_separation_J_per_m2": 0.1, "contact_potential_eV": 0.06, "shortest_distance_across_A": 0.01}, "definitions": {"work_of_separation_J_per_m2": "The energy to part the interface into two relaxed slabs, with the film still strained.", "shortest_distance_across_A": "The shortest distance between an atom of the substrate and one of the film.", "contact_potential_eV": "The film's work function less the substrate's, on the bare faces that join.", "standard_errors": "Rough allowances for tied endings, a field in a slab, charge in r²SCAN's bands or a semimetal's gap on the k-mesh. They aren't statistical, and leave out the method's own error."}, "search": ["the learned potential PET-MAD, with D3's dispersion, relaxed 32 placings of 2 pairs of endings, and has a work of separation of 5.13 J/m² for this one", "V₂C ends, before relaxing and in one cell of its face, in V₂C, V₂C at 1.4 Å, V₂C at 2.9 Å", "Co ends, before relaxing and in one cell of its face, in Co, Co at 0.3 Å, Co at 1.9 Å, Co at 2.2 Å", "the potential has no spin, and was given Ni in place of Co", "in the search, ferromagnetic Co kept its bulk's structure throughout"], "other_endings": ["in the same DFT with V₂C ending in V₂C, V₂C at 1.5 Å, V₂C at 2.9 Å, which ranks 0.14 J/m² behind: contact potential +1.01 eV and work of separation 4.37 J/m², with a bare work function of 3.77 eV for V₂C and Co–C nearest across (its joined cell's furthest atom, of Co, moved 0.40 Å; less sure, for an unsettled relaxation)", "another pair of endings ties with the first, in this ranking or in the potential's alone, so its values could have come first"], "bonding": "shortest distance across 1.90 Å (Co–C, the film's atom first); contacts within 1.17 times their covalent radii and 0.7 Å of both atoms' shortest: Co–C 6.7 per nm² at 1.90–2.05 Å, Co–V 26.7 per nm² at 2.22–2.97 Å", "structure": {"cell_A": [[0.0, 4.997, 0.0], [-9.007, 0.0, 0.0], [0.0, 0.0, 40.32]], "symbols": "C V V V V C C V V V V C C V V V V C C V V V V C C V V V V C C V V V V C C V V V V C C V V V V C C V V V V C C V V V V C Co Co Co Co Co Co Co Co Co Co Co Co Co Co Co Co Co Co Co Co Co Co Co Co Co Co Co Co Co Co Co Co Co Co Co Co Co Co Co Co Co Co Co Co Co Co Co Co Co Co Co Co Co Co Co Co", "substrate_atoms": 60, "positions_from_the_learned_potential_A": [[-4.5, 1.25, 7.17], [-3.38, 4.7, 7.3], [-1.12, 2.79, 7.29], [-1.23, 0.34, 8.51], [-3.28, 2.15, 8.51], [-4.5, 3.74, 8.59], [-2.25, 1.25, 10.02], [-1.09, 2.86, 10.06], [-3.42, 4.63, 10.06], [-3.4, 2.12, 11.4], [-1.1, 0.37, 11.4], [-2.25, 3.75, 11.44], [-4.5, 1.25, 12.87], [-3.34, 4.62, 12.91], [-1.16, 2.88, 12.91], [-1.16, 0.38, 14.25], [-3.34, 2.12, 14.25], [-4.5, 3.75, 14.3], [-2.24, 1.25, 15.73], [-1.1, 2.87, 15.78], [-3.39, 4.61, 15.77], [-3.41, 2.13, 17.1], [-1.08, 0.36, 17.13], [-2.24, 3.73, 17.17], [-4.55, 1.19, 18.51], [-3.31, 4.6, 18.65], [-1.16, 2.96, 18.74], [-1.08, 0.44, 19.88], [-3.46, 2.07, 19.83], [-4.51, 3.69, 19.97], [-9.01, 1.25, 7.17], [-7.89, 4.7, 7.3], [-5.63, 2.79, 7.29], [-5.73, 0.34, 8.51], [-7.78, 2.15, 8.51], [-9.01, 3.74, 8.59], [-6.76, 1.25, 10.02], [-5.59, 2.86, 10.06], [-7.92, 4.63, 10.06], [-7.91, 2.12, 11.4], [-5.6, 0.37, 11.4], [-6.76, 3.75, 11.44], [0.0, 1.25, 12.87], [-7.85, 4.62, 12.91], [-5.67, 2.88, 12.91], [-5.67, 0.38, 14.25], [-7.85, 2.12, 14.25], [0.0, 3.75, 14.3], [-6.76, 1.25, 15.71], [-5.61, 2.88, 15.76], [-7.92, 4.63, 15.77], [-7.92, 2.15, 17.08], [-5.61, 0.36, 17.08], [-6.77, 3.76, 17.16], [-8.99, 1.29, 18.53], [-7.81, 4.63, 18.7], [-5.7, 2.85, 18.61], [-5.56, 0.31, 19.95], [-7.83, 2.2, 19.8], [-8.95, 3.81, 20.22], [-2.98, 0.04, 33.15], [-0.89, 1.29, 32.84], [-8.48, 0.04, 31.28], [-1.89, 0.04, 30.96], [-0.47, 1.29, 29.4], [-2.89, 1.29, 29.08], [-1.47, 0.04, 27.52], [-3.89, 0.04, 27.21], [-2.47, 1.29, 25.64], [-0.38, 0.04, 25.33], [-3.46, 0.04, 23.76], [-1.38, 1.29, 23.45], [-8.97, 0.04, 21.88], [-2.38, 0.04, 21.57], [-7.48, 1.29, 33.15], [-5.4, 2.54, 32.84], [-3.98, 1.29, 31.28], [-6.39, 1.29, 30.96], [-4.97, 2.54, 29.4], [-7.39, 2.54, 29.08], [-5.97, 1.29, 27.52], [-8.39, 1.29, 27.21], [-6.97, 2.54, 25.64], [-4.88, 1.29, 25.33], [-7.97, 1.29, 23.76], [-5.88, 2.54, 23.45], [-4.46, 1.29, 21.88], [-6.88, 1.29, 21.57], [-2.98, 2.54, 33.15], [-0.89, 3.79, 32.84], [-8.48, 2.54, 31.28], [-1.89, 2.54, 30.96], [-0.47, 3.79, 29.4], [-2.89, 3.79, 29.08], [-1.47, 2.54, 27.52], [-3.89, 2.54, 27.21], [-2.47, 3.79, 25.64], [-0.38, 2.54, 25.33], [-3.46, 2.54, 23.76], [-1.38, 3.79, 23.45], [-8.97, 2.54, 21.88], [-2.38, 2.54, 21.57], [-7.48, 3.79, 33.15], [-5.4, 0.04, 32.84], [-3.98, 3.79, 31.28], [-6.39, 3.79, 30.96], [-4.97, 0.04, 29.4], [-7.39, 0.04, 29.08], [-5.97, 3.79, 27.52], [-8.39, 3.79, 27.21], [-6.97, 0.04, 25.64], [-4.88, 3.79, 25.33], [-7.97, 3.79, 23.76], [-5.88, 0.04, 23.45], [-4.46, 3.79, 21.88], [-6.88, 3.79, 21.57]], "relaxed_positions_A": [[-4.5, 1.25, 7.17], [-3.38, 4.7, 7.3], [-1.12, 2.79, 7.29], [-1.23, 0.34, 8.51], [-3.28, 2.15, 8.51], [-4.5, 3.74, 8.59], [-2.25, 1.25, 10.02], [-1.09, 2.86, 10.06], [-3.42, 4.63, 10.06], [-3.4, 2.12, 11.4], [-1.1, 0.37, 11.4], [-2.25, 3.75, 11.44], [-4.5, 1.25, 12.87], [-3.34, 4.62, 12.91], [-1.16, 2.88, 12.91], [-1.16, 0.38, 14.25], [-3.34, 2.12, 14.25], [-4.5, 3.75, 14.3], [-2.25, 1.24, 15.73], [-1.09, 2.88, 15.79], [-3.41, 4.6, 15.78], [-3.4, 2.11, 17.09], [-1.1, 0.36, 17.11], [-2.24, 3.72, 17.19], [-4.52, 1.25, 18.53], [-3.3, 4.64, 18.67], [-1.15, 2.94, 18.76], [-1.14, 0.46, 19.89], [-3.43, 2.12, 19.9], [-4.52, 3.74, 19.94], [-9.01, 1.25, 7.17], [-7.89, 4.7, 7.3], [-5.63, 2.79, 7.29], [-5.73, 0.34, 8.51], [-7.78, 2.15, 8.51], [-9.01, 3.74, 8.59], [-6.76, 1.25, 10.02], [-5.59, 2.86, 10.06], [-7.92, 4.63, 10.06], [-7.91, 2.12, 11.4], [-5.6, 0.37, 11.4], [-6.76, 3.75, 11.44], [0.0, 1.25, 12.87], [-7.85, 4.62, 12.91], [-5.67, 2.88, 12.91], [-5.67, 0.38, 14.25], [-7.85, 2.12, 14.25], [0.0, 3.75, 14.3], [-6.76, 1.26, 15.72], [-5.6, 2.89, 15.77], [-7.92, 4.63, 15.78], [-7.92, 2.15, 17.09], [-5.6, 0.39, 17.09], [-6.77, 3.77, 17.16], [-9.01, 1.26, 18.51], [-7.82, 4.61, 18.72], [-5.72, 2.87, 18.64], [-5.59, 0.39, 19.94], [-7.83, 2.08, 19.83], [-8.92, 3.77, 20.22], [-3.0, 0.04, 33.19], [-0.92, 1.29, 32.88], [-8.5, 0.04, 31.31], [-1.92, 0.04, 31.0], [-0.5, 1.29, 29.43], [-2.91, 1.29, 29.12], [-1.49, 0.04, 27.56], [-3.91, 0.04, 27.24], [-2.47, 1.29, 25.69], [-0.37, 0.04, 25.36], [-3.49, 0.03, 23.85], [-1.35, 1.24, 23.46], [-8.88, 0.02, 21.85], [-2.5, 0.03, 21.68], [-7.51, 1.29, 33.19], [-5.42, 2.54, 32.88], [-4.0, 1.29, 31.31], [-6.42, 1.29, 31.0], [-5.0, 2.54, 29.43], [-7.42, 2.54, 29.12], [-6.0, 1.29, 27.56], [-8.42, 1.29, 27.24], [-6.99, 2.54, 25.68], [-4.89, 1.3, 25.35], [-8.0, 1.31, 23.81], [-5.87, 2.56, 23.48], [-4.45, 1.29, 22.01], [-6.84, 1.24, 21.74], [-3.0, 2.54, 33.19], [-0.92, 3.79, 32.88], [-8.5, 2.54, 31.31], [-1.92, 2.54, 31.0], [-0.5, 3.79, 29.43], [-2.91, 3.79, 29.12], [-1.49, 2.54, 27.56], [-3.91, 2.54, 27.24], [-2.48, 3.79, 25.7], [-0.39, 2.54, 25.35], [-3.43, 2.55, 23.81], [-1.35, 3.83, 23.51], [-8.99, 2.56, 21.87], [-2.22, 2.57, 21.71], [-7.51, 3.79, 33.19], [-5.42, 0.04, 32.88], [-4.0, 3.79, 31.31], [-6.42, 3.79, 31.0], [-5.0, 0.04, 29.43], [-7.42, 0.04, 29.12], [-6.0, 3.79, 27.56], [-8.42, 3.79, 27.24], [-6.98, 0.04, 25.68], [-4.89, 3.78, 25.37], [-7.96, 3.78, 23.76], [-5.88, -0.02, 23.48], [-4.49, 3.74, 21.84], [-6.86, 3.75, 21.39]], "largest_force_eV_per_A": 0.074}, "run_times": ["structure search with the learned potential PET-MAD and D3 (116 atoms): 169 s on 16 vCPUs (AMD EPYC).", "r²SCAN+rVV10 relaxation of a slab in our DFT code, 4 runs (56 to 116 atoms): 90 to 1,433 s each on 16 vCPUs (Intel Xeon).", "r²SCAN+rVV10 single point of a slab in our DFT code, 2 runs (116 atoms): 472 to 832 s each on 60 vCPUs (Intel Xeon).", "r²SCAN+rVV10 single point of a slab in our DFT code, 3 runs (56 to 60 atoms): 57 to 76 s each on 16 vCPUs (Intel Xeon).", "r²SCAN+rVV10 relaxation of a slab in our DFT code, 3 runs (116 atoms): 3,663 to 4,622 s each on 16 vCPUs (Intel Xeon)."]}